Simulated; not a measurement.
{"formula": "Na2NiH6", "space_group": "Fm-3m", "property": "Bader charges", "method": {"name": "r²SCAN, with Bader's analysis of the density", "program": "our DFT code", "known_error": "In our tests on over 100 crystals, our DFT code's and VASP's mean charges of an element differed by 0.01 e in the median, and by about 0.3 e at most, in perchlorates, where our DFT code's match a calculation with all the electrons."}, "notes": ["A Bader charge is not an oxidation state: in a salt it's usually smaller, and in an alloy it also counts how the atoms share the space.", "Our own script averages the atoms' charges, and gives any maximum of the density on a bond between two like atoms of a non-metal or metalloid to those atoms.", "The remaining notes are on the crystal's structure and ground state.", "The gap in r²SCAN is typically 20 to 30% too narrow, by our tests."], "structure": {"cell": {"a": 7.033}, "sites": [["Na", "8c", 0.25, 0.25, 0.25], ["Ni", "4a", 0, 0, 0], ["H", "24e", 0.2118, 0, 0]], "relaxed_in": "r²SCAN", "starting_structure": "a calculated one from the Alexandria database"}, "values": {"mean_charges_e": {"Na": 0.86, "Ni": 0.32, "H": -0.34}, "mean_basin_volumes_Å3": {"Na": 9.1, "Ni": 11.6, "H": 9.5}}, "ground_state": {"method": "r²SCAN", "program": "our DFT code", "energy_above_hull_meV_per_atom": 0, "magnetic_order": "none"}, "run_times": {"this_property": ["Our DFT code, r²SCAN single point with Bader charges (9 atoms, 432 k-points): 10 s on 4 vCPUs (Intel Xeon)."]}}